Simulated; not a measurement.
{"material": "amorphous SiO₂/largely crystalline HfO₂ with an oxide layer of 75% Ho and 25% U", "family": "dipole layers between amorphous silica and largely crystalline hafnia", "design": {"dopant": "U", "codopant": "Ho", "share": 75}, "added_cations_1e14_per_cm2": {"Ho": 5.44, "U": 1.81}, "method": "Learned potentials made this structure. NEP89 quenched the two films, and PET-MAD relaxed them, and then, with every mass set to 25 u, melted the middle of the stack at 5000 K, held it at 3200 K for 4.5 ps, cooled it to 1400 K in 9 ps and then to 100 K, and relaxed it. r²SCAN in our DFT code at 500 eV (PAW, Γ point, dipole correction) then relaxed it for up to 12 steps, towards 0.12 eV/Å. Atoms tagged 0 stayed where the potentials put them, and those tagged 2 moved as one body. The undoped stacks' and crystalline oxides' values were calculated beforehand in our DFT code, with the same PAW files. A threshold shift is the vacuum step of a blank, which is the same stack with a layer of HfO₂, less this stack's. The learned potential is poor for open 4f shells, so it melted Y in place of Ho, and only the DFT relaxation tells the two apart. There Ho is trivalent, with its 4f electrons held in the core, so their levels are left out of the gap.", "check_against_measurements": "This method missed its check: for six elements, differences between mean shifts were 0.32 V off, where 0.25 was allowed and predicting no change gives 0.44. That supports a large change's direction, and not its size. The other quantities are unchecked. No measured shift was compared for Ho. No measured shift was compared for U.", "limits": "There is no silicon channel, gate metal or fixed charge, and the layer was put at the interface by hand. The potentials have no explicit long-range electrostatics. PET-MAD's energies favour large dipoles more than r²SCAN's do, so it probably exaggerates differences between layers. The slab's free faces can set its gap. The melt's height is fixed by an assumed volume for each oxide, which the added thickness mostly repeats.", "note": "This is one small glass. Its step scatters from glass to glass by 0.6 to 1.2 V, depending on the layer, so only the mean of many is a prediction. A state's shares are as our DFT code divides it among the atoms, and another division would give other shares.", "caution": "Some of these results are doubtful; see the notes after them.", "zero_of_the_shifts": "The blank only adds HfO₂ to HfO₂, which should shift nothing, yet its vacuum step lies 0.26 ± 0.05 V from that of the stack with no layer, for an unknown cause. So the zero of these shifts is unsure by about that much, and those from the blank were mostly more negative than the measured ones. This layer's mean shift is negative from the blank and positive from the stack with no layer, so the calculation doesn't show which way it moves a threshold.", "threshold_shift_of_all_cells_V": {"mean": -0.225, "standard_error": 0.073, "cells": 126, "mean_from_the_stack_with_no_layer": 0.042}, "r2SCAN": {"vacuum_step_hafnia_less_silica_eV": -1.718, "slab_gap_eV": 1.71, "highest_filled_state_shares": {"O": 0.95, "Si": 0.01, "Hf": 0.01, "Ho": 0.02, "U": 0.01}, "lowest_empty_state_shares": {"O": 0.11, "Si": 0.0, "Hf": 0.01, "Ho": 0.0, "U": 0.88}, "threshold_shift_V": 0.349, "largest_force_left_eV_per_angstrom": 0.103, "dopants": {"Ho": {"effective_coordination_number": 5.45, "oxygen_bond_angstrom": 2.245, "share_of_its_oxygens_on_Si": 0.38, "share_of_its_oxygens_on_Hf": 0.54}, "U": {"effective_coordination_number": 4.22, "oxygen_bond_angstrom": 2.0, "share_of_its_oxygens_on_Si": 0.0, "share_of_its_oxygens_on_Hf": 0.8}}, "Si_O_Si_bridges": 42, "oxygens_on_one_Si": 12, "O_O_bonds": 0}, "structure_from_the_learned_potentials": {"cell_angstrom": [10.5, 10.5, 30.0], "elements": "O O Si O O O O Si Si O O Si O O O Si O O Si Si Si O O Si O O O Si O O Si Si O O O O O Si Si O O O Si Si O O Si O O Si O O O O O O O O O Si O Si Si O O O O Si Si O O Si Hf O O O Hf Hf O O O Hf O Hf O Hf Hf O O Hf Hf O O O O Hf O O O O Hf Hf O Hf Hf O O O O O O O O O Hf Hf Hf Hf O O O O O Hf O O Hf O O O O Hf O O O Hf Hf O O O Hf O O O O O Ho O Ho O O O O Ho O O U Ho O U Ho Ho O O O O O", "tags": "10001011101011000110110111110011001110110101000100010101111001010000100011221212111121222222212221121212211211221112122212211111111212221122122111111111111111111111111", "positions_angstrom": [[10.324, 10.288, 16.255], [0.514, 7.755, 8.267], [7.578, 5.099, 6.306], [5.448, 2.96, 7.66], [10.172, 8.234, 11.564], [6.96, 9.418, 6.088], [9.329, 5.887, 12.377], [6.705, 2.517, 11.741], [2.941, 0.346, 9.85], [1.35, 4.02, 5.721], [10.39, 7.579, 14.101], [0.034, 3.964, 6.706], [1.725, 0.922, 10.709], [5.117, 5.659, 16.774], [3.249, 5.728, 5.952], [6.077, 6.374, 8.559], [7.47, 6.648, 5.732], [9.632, 6.31, 9.776], [0.042, 3.33, 15.23], [3.808, 7.034, 6.716], [5.992, 6.003, 15.426], [0.82, 2.315, 14.218], [5.039, 7.69, 5.887], [10.057, 8.844, 13.085], [1.451, 6.033, 12.701], [7.502, 2.155, 10.315], [5.487, 1.47, 11.981], [5.06, 4.905, 10.921], [6.71, 7.757, 7.992], [0.316, 5.029, 7.897], [7.854, 0.755, 9.531], [4.686, 0.062, 12.258], [4.504, 6.445, 8.09], [2.979, 3.756, 7.792], [8.384, 9.097, 13.213], [4.03, 10.126, 10.836], [7.736, 2.455, 12.976], [4.164, 3.02, 8.617], [9.187, 6.974, 11.162], [2.146, 8.99, 16.192], [4.05, 3.232, 5.469], [1.748, 5.985, 9.981], [5.555, 2.891, 6.053], [0.034, 6.048, 13.481], [9.461, 0.794, 8.9], [3.743, 1.508, 9.025], [9.966, 0.881, 7.37], [7.861, 10.172, 10.738], [0.534, 10.145, 7.058], [2.902, 4.169, 6.201], [2.411, 9.718, 8.797], [5.92, 6.04, 10.128], [6.595, 4.036, 5.541], [5.959, 9.436, 12.523], [0.008, 2.388, 7.093], [0.367, 10.203, 13.262], [5.476, 5.191, 19.732], [1.511, 3.753, 11.46], [3.626, 0.111, 13.448], [0.559, 6.25, 8.908], [9.084, 4.483, 6.14], [7.415, 9.099, 11.856], [1.488, 8.949, 7.711], [4.453, 3.829, 9.918], [8.576, 0.774, 6.56], [6.12, 1.372, 5.878], [6.996, 5.216, 7.841], [7.029, 0.372, 6.814], [2.114, 5.239, 11.429], [2.605, 8.134, 6.825], [6.599, 0.377, 8.439], [6.583, 7.89, 6.368], [1.931, 1.935, 18.787], [0.361, 8.888, 20.439], [6.64, 5.686, 24.523], [1.721, 0.438, 22.717], [9.388, 3.936, 20.358], [2.832, 9.184, 22.999], [3.312, 0.412, 18.762], [9.497, 3.936, 22.519], [4.872, 9.911, 16.18], [0.778, 9.087, 17.609], [7.83, 3.886, 19.03], [6.951, 2.144, 19.239], [4.197, 2.188, 24.488], [9.361, 7.394, 20.252], [0.245, 0.434, 24.104], [4.251, 0.438, 22.523], [9.446, 2.187, 24.479], [2.834, 2.187, 23.008], [8.082, 5.685, 22.995], [9.444, 5.69, 24.475], [6.641, 9.18, 24.524], [0.664, 0.272, 18.764], [1.388, 2.186, 24.531], [5.496, 0.432, 24.108], [4.248, 3.934, 22.524], [2.266, 7.611, 18.493], [10.114, 7.535, 18.133], [6.967, 3.933, 22.716], [1.898, 7.531, 20.416], [5.495, 7.432, 24.102], [0.224, 2.355, 20.02], [5.495, 3.934, 24.109], [8.083, 2.184, 23.001], [8.425, 5.653, 20.968], [0.471, 6.1, 20.348], [1.718, 3.936, 22.718], [3.118, 9.101, 20.924], [2.28, 5.976, 16.508], [9.495, 7.434, 22.512], [6.968, 0.434, 22.714], [8.335, 2.148, 20.878], [2.919, 2.075, 20.729], [6.976, 9.256, 18.989], [0.243, 3.935, 24.107], [8.569, 0.674, 16.623], [2.832, 5.687, 23.002], [1.387, 5.688, 24.525], [9.499, 0.439, 22.516], [7.321, 6.777, 16.024], [4.246, 7.433, 22.518], [6.64, 2.182, 24.528], [4.437, 0.354, 20.421], [10.379, 4.858, 14.578], [9.965, 4.794, 18.496], [9.824, 0.411, 20.338], [6.491, 4.612, 14.757], [0.805, 3.579, 16.641], [3.175, 5.869, 20.877], [2.534, 1.506, 16.698], [0.243, 7.435, 24.099], [8.409, 9.302, 20.715], [1.714, 7.436, 22.707], [4.198, 9.183, 24.474], [8.082, 9.184, 22.994], [4.052, 3.9, 20.188], [7.548, 7.333, 19.342], [6.966, 7.434, 22.706], [1.389, 9.182, 24.524], [7.038, 2.684, 14.882], [9.447, 9.186, 24.469], [4.196, 5.688, 24.479], [5.471, 2.259, 20.595], [4.537, 2.824, 18.259], [8.429, 0.62, 18.833], [5.205, 7.223, 20.536], [2.323, 4.018, 18.934], [1.888, 0.25, 14.855], [5.326, 8.018, 18.437], [7.686, 7.638, 11.195], [7.463, 0.56, 15.008], [6.953, 2.092, 17.102], [0.552, 1.954, 12.025], [5.791, 0.441, 18.758], [7.637, 9.426, 17.054], [1.035, 5.44, 17.728], [6.728, 8.917, 15.099], [3.735, 5.45, 11.673], [4.628, 1.264, 16.969], [6.89, 5.701, 18.071], [3.911, 7.723, 16.779], [9.068, 2.689, 15.606], [5.784, 9.352, 20.706], [5.113, 2.145, 15.216], [5.171, 7.27, 14.782], [6.13, 4.043, 11.769]]}, "structure_after_r2SCAN": {"cell_angstrom": [10.5, 10.5, 30.0], "elements": "O O Si O O O O Si Si O O Si O O O Si O O Si Si Si O O Si O O O Si O O Si Si O O O O O Si Si O O O Si Si O O Si O O Si O O O O O O O O O Si O Si Si O O O O Si Si O O Si Hf O O O Hf Hf O O O Hf O Hf O Hf Hf O O Hf Hf O O O O Hf O O O O Hf Hf O Hf Hf O O O O O O O O O Hf Hf Hf Hf O O O O O Hf O O Hf O O O O Hf O O O Hf Hf O O O Hf O O O O O Ho O Ho O O O O Ho O O U Ho O U Ho Ho O O O O O", "tags": "10001011101011000110110111110011001110110101000100010101111001010000100011221212111121222222212221121212211211221112122212211111111212221122122111111111111111111111111", "positions_angstrom": [[10.884, 10.619, 16.041], [0.514, 7.755, 8.267], [7.578, 5.099, 6.306], [5.448, 2.96, 7.66], [10.34, 8.31, 11.47], [6.96, 9.418, 6.088], [9.555, 6.039, 12.539], [6.932, 2.598, 11.613], [2.97, 0.344, 9.852], [1.35, 4.02, 5.721], [10.731, 7.878, 14.02], [0.034, 3.964, 6.706], [1.789, 0.978, 10.73], [5.772, 6.052, 16.584], [3.249, 5.728, 5.952], [6.077, 6.374, 8.559], [7.47, 6.648, 5.732], [9.712, 6.25, 9.872], [0.601, 3.609, 15.178], [3.808, 7.034, 6.716], [6.592, 6.372, 15.203], [1.209, 2.603, 14.058], [5.039, 7.69, 5.887], [10.295, 9.048, 12.933], [1.667, 6.241, 12.59], [7.599, 2.238, 10.148], [5.792, 1.482, 11.878], [5.152, 4.905, 10.901], [6.71, 7.757, 7.992], [0.316, 5.029, 7.897], [7.879, 0.784, 9.472], [4.922, 0.122, 12.14], [4.504, 6.445, 8.09], [2.979, 3.756, 7.792], [8.621, 9.265, 13.081], [4.144, 10.17, 10.785], [8.138, 2.644, 12.702], [4.164, 3.02, 8.617], [9.345, 7.009, 11.229], [2.715, 9.376, 15.999], [4.05, 3.232, 5.469], [1.842, 6.045, 9.891], [5.555, 2.891, 6.053], [0.355, 6.314, 13.502], [9.461, 0.794, 8.9], [3.743, 1.508, 9.025], [9.966, 0.881, 7.37], [7.943, 10.192, 10.65], [0.534, 10.145, 7.058], [2.902, 4.169, 6.201], [2.411, 9.718, 8.797], [5.98, 6.069, 10.129], [6.595, 4.036, 5.541], [6.136, 9.484, 12.447], [0.008, 2.388, 7.093], [0.543, 10.442, 13.08], [6.121, 5.649, 19.365], [1.531, 3.898, 11.402], [3.917, 0.254, 13.357], [0.559, 6.25, 8.908], [9.084, 4.483, 6.14], [7.567, 9.134, 11.784], [1.488, 8.949, 7.711], [4.534, 3.826, 9.906], [8.576, 0.774, 6.56], [6.12, 1.372, 5.878], [6.996, 5.216, 7.841], [7.029, 0.372, 6.814], [2.224, 5.341, 11.342], [2.605, 8.134, 6.825], [6.599, 0.377, 8.439], [6.583, 7.89, 6.368], [2.51, 2.591, 18.259], [1.073, 9.427, 19.83], [7.35, 6.246, 24.158], [2.431, 0.998, 22.352], [10.049, 4.504, 19.989], [3.542, 9.745, 22.634], [3.78, 0.83, 18.37], [10.208, 4.496, 22.154], [5.454, 10.229, 15.934], [1.454, 9.602, 17.486], [8.492, 4.377, 18.635], [7.574, 2.671, 18.889], [4.908, 2.748, 24.122], [10.007, 7.947, 19.87], [0.956, 0.994, 23.739], [4.961, 0.998, 22.158], [10.157, 2.747, 24.114], [3.545, 2.747, 22.643], [8.792, 6.245, 22.63], [10.155, 6.25, 24.11], [7.352, 9.741, 24.159], [1.188, 0.971, 18.349], [2.099, 2.746, 24.166], [6.207, 0.992, 23.743], [4.959, 4.495, 22.159], [2.895, 7.926, 18.158], [10.732, 8.02, 17.789], [7.678, 4.493, 22.351], [2.58, 8.002, 20.093], [6.206, 7.992, 23.737], [0.88, 2.983, 19.658], [6.206, 4.494, 23.744], [8.794, 2.744, 22.636], [9.073, 6.199, 20.592], [1.106, 6.635, 20.053], [2.429, 4.496, 22.353], [3.73, 9.643, 20.56], [2.897, 6.365, 16.093], [10.206, 7.994, 22.147], [7.678, 0.994, 22.349], [9.001, 2.693, 20.514], [3.546, 2.628, 20.354], [7.543, 9.796, 18.737], [0.954, 4.495, 23.742], [9.171, 1.05, 16.367], [3.542, 6.247, 22.636], [2.098, 6.248, 24.16], [10.21, 0.999, 22.152], [7.935, 7.17, 15.758], [4.956, 7.993, 22.152], [7.351, 2.742, 24.163], [4.962, 0.882, 20.025], [10.949, 5.23, 14.74], [10.548, 5.414, 18.132], [10.454, 1.058, 19.962], [7.082, 4.985, 14.524], [1.428, 3.74, 16.593], [3.877, 6.408, 20.532], [3.09, 1.781, 16.2], [0.953, 7.995, 23.734], [9.109, 9.854, 20.375], [2.425, 7.996, 22.342], [4.908, 9.743, 24.109], [8.792, 9.744, 22.628], [4.634, 4.432, 19.813], [8.126, 7.873, 19.084], [7.676, 7.995, 22.341], [2.1, 9.742, 24.159], [7.557, 3.05, 14.646], [10.158, 9.746, 24.104], [4.907, 6.248, 24.114], [6.061, 2.844, 20.146], [4.661, 3.222, 17.861], [8.982, 1.139, 18.517], [5.916, 7.694, 20.204], [2.832, 4.742, 18.622], [2.2, 0.472, 14.585], [5.905, 8.493, 18.158], [7.834, 7.634, 11.243], [8.043, 0.923, 14.793], [7.377, 2.577, 16.789], [0.587, 2.114, 11.943], [6.323, 0.963, 18.428], [8.241, 9.82, 16.83], [1.63, 5.997, 17.346], [7.268, 9.28, 14.964], [3.836, 5.467, 11.634], [5.106, 1.627, 16.589], [7.576, 6.219, 17.799], [4.508, 8.118, 16.493], [9.594, 3.048, 15.495], [6.37, 9.889, 20.4], [5.651, 2.464, 14.836], [5.74, 7.623, 14.584], [6.245, 4.068, 11.745]]}, "notes_on_the_results": {"known_limit": "Where our DFT code holds a lanthanide's 4f shell in the core, it uses pslibrary's PAW files with an added f projector. That projector was set by agreement with VASP, so a repeat in VASP isn't wholly independent. "}, "run_times": ["melt and quench of 2 cells with the learned potential PET-MAD, 64 runs (167 atoms): 2,405 to 5,706 s each on 4 vCPUs (AMD EPYC, Intel Xeon).", "r²SCAN relaxation in our DFT code, 128 runs (167 atoms): 357 to 2,439 s each on 16 vCPUs (AMD EPYC, Intel Xeon).", "HSE06 single point in our DFT code, 4 runs (167 atoms): 671 to 1,507 s each on 16 vCPUs (AMD EPYC, Intel Xeon)."]}